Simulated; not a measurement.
{"material": "amorphous Al₆₀Mg₃₃Si₇ oxide", "family": "amorphous high-κ oxides", "design": {"base": "Al", "second": "Mg", "second_percent": 33, "third": "Si", "third_percent": 7, "fourth": null, "fourth_percent": 0, "nitrogen": 0}, "nominal_atomic_percent": {"Al": 25.32, "Mg": 13.92, "O": 57.81, "Si": 2.95}, "method": "One cell of this glass, which learned potentials quenched from the melt and DFT then relaxed. One cell's values scatter about the glass's. Springs kept the hot anions from pairing. So fast a quench leaves more disorder than a real glass has, and the composition may really crystallise or unmix. VASP then calculated the cells in r²SCAN+rVV10 at one k-point, without spin. A cell counts as relaxed if no force is over 0.15 eV/Å. A learned potential proposes how the ions follow a strain or a field, and directions in which it slides are pinned. That can leave one cell's modulus a fifth too high. The moduli are Voigt's averages, an upper bound. Neighbours are counted within 1.32 times the cation's usual distance to its three nearest anions, and their means are over the cations. The mean bond length averages each kind of bond's median. The formation energy is from the elements' crystals and molecules, whose runs had their own cutoff and k-meshes, with no correction. The electrons' responses are plain r²SCAN's. The spectrum is of independent electrons on a finer mesh, with the empty bands raised by HSE06's shift. Tauc's line is fitted where α is 30,000 to 200,000 per cm, and no gap is given where it ends well below the cells' lowest transitions. The index is at 633 nm, from ε∞ in a finite field, with that spectrum's dispersion.", "check_against_measurements": {"summary": "Against measurements on dense films and bulk glasses of oxides and oxynitrides, this method's mean error, and its root-mean-square error in a change, were: density 1% low and 5% (45 cases); Young's modulus 18% low and 21% (29 cases); index 1% high and 3% (34 cases); dielectric constant κ 3% low and 37% (76 cases); Tauc gap 13% low and 23% (31 cases, and 1 with no value). Over amorphous materials of all sorts, they were 1% high and 2% for 50 bond lengths, and 1% high and 13% for 53 coordination numbers. No formation energy or thermal conductivity was compared.", "properties": {"density": {"bar": "met", "least_change_taken_as_resolved": "12%"}, "Young's modulus": {"bar": "missed, with an error in a change of 21% (23% among films), against a bar of 11% and 64% for predicting no change", "least_change_taken_as_resolved": "26%"}, "refractive index": {"bar": "missed, with an error in a change of 4.1% among films, against a bar of 3.5% and 19% for predicting no change", "least_change_taken_as_resolved": "7%"}, "dielectric constant κ": {"bar": "missed, with an error in a change of 37% (45% among films), against a bar of 15% and 90% for predicting no change", "least_change_taken_as_resolved": "57%"}, "Tauc gap": {"bar": "missed, with an error in a change of 23%, against a bar of 9% and 39% for predicting no change", "least_change_taken_as_resolved": "26%"}, "mean bond length": {"bar": "missed, with an error in a change of 2.7% among films, against a bar of 2% and 22% for predicting no change", "least_change_taken_as_resolved": "4%"}, "mean coordination number": {"bar": "missed, with an error in a change of 13% (15% among films), against a bar of 10% and 69% for predicting no change", "least_change_taken_as_resolved": "17%"}}}, "atoms_in_the_cell": {"Al": 24, "Mg": 14, "O": 56, "Si": 3}, "density_g_per_cm3": 2.998, "youngs_modulus_gpa": 118.472, "mean_coordination": 4.415, "mean_bond_length_angstrom": 1.855, "formation_energy_ev_per_atom": -3.114, "static_dielectric_constant": 9.427, "refractive_index": 1.654, "tauc_gap_ev": 5.087, "bulk_modulus_gpa": 91.657, "shear_modulus_gpa": 46.113, "electronic_dielectric_constant": 2.692, "hse06_gap_between_levels_at_gamma_ev": 4.862, "failures": [], "structure_from_the_learned_potential": {"cubic_cell_side_angstrom": 10.292, "positions_angstrom": {"Al": [[6.526, 2.652, 2.158], [0.403, 8.073, 9.453], [1.92, 2.745, 9.188], [5.474, 0.796, 4.206], [9.063, 3.084, 9.673], [10.062, 7.421, 4.512], [3.165, 4.588, 7.274], [4.415, 6.258, 5.17], [3.371, 4.546, 1.279], [3.61, 3.728, 4.21], [7.828, 0.07, 5.74], [4.208, 1.875, 1.156], [0.63, 9.941, 5.004], [5.14, 7.43, 1.204], [0.129, 0.672, 0.478], [0.32, 5.277, 8.215], [9.848, 1.629, 6.382], [2.151, 6.371, 3.093], [3.311, 9.545, 3.19], [7.178, 7.975, 4.683], [9.329, 2.999, 2.282], [1.837, 7.43, 6.728], [8.416, 8.137, 0.835], [0.485, 8.607, 2.021]], "Mg": [[8.649, 0.183, 3.057], [2.79, 1.576, 5.84], [5.759, 2.905, 6.099], [6.602, 5.22, 1.143], [7.684, 7.354, 7.774], [1.975, 1.85, 2.959], [7.716, 5.018, 4.163], [0.078, 5.478, 0.958], [3.401, 9.483, 0.433], [5.807, 3.798, 9.109], [4.814, 8.897, 6.504], [1.943, 0.007, 8.046], [0.508, 4.312, 4.876], [8.009, 0.079, 8.841]], "O": [[0.44, 6.35, 9.533], [5.442, 1.33, 2.515], [8.951, 4.065, 0.845], [5.693, 7.29, 7.504], [4.486, 9.69, 4.584], [0.57, 8.295, 5.844], [9.437, 4.095, 3.586], [7.628, 8.661, 6.289], [4.268, 4.586, 5.893], [3.023, 0.59, 1.853], [7.225, 9.599, 4.005], [0.373, 3.727, 9.095], [5.881, 6.871, 4.606], [8.039, 1.874, 2.398], [3.42, 7.442, 6.04], [4.116, 5.303, 8.547], [4.379, 8.717, 1.99], [5.768, 3.031, 0.599], [3.568, 3.219, 2.467], [10.088, 8.974, 3.626], [1.343, 1.132, 9.49], [4.526, 7.729, 9.821], [8.476, 6.809, 4.431], [8.835, 8.4, 9.331], [6.615, 4.244, 2.841], [6.444, 5.728, 9.42], [9.432, 0.741, 4.869], [3.086, 3.259, 0.076], [3.783, 0.215, 7.359], [2.063, 8.112, 2.783], [8.626, 0.776, 7.211], [9.232, 9.693, 1.347], [1.635, 5.627, 7.078], [9.768, 7.22, 1.539], [1.068, 0.754, 6.497], [4.664, 5.732, 1.274], [9.719, 3.403, 6.442], [6.926, 7.364, 1.272], [9.034, 5.67, 7.431], [1.967, 3.111, 4.613], [4.281, 0.795, 9.905], [5.289, 2.366, 7.934], [4.397, 2.224, 4.839], [0.364, 1.863, 1.836], [2.527, 2.998, 7.557], [9.023, 1.38, 9.904], [6.635, 1.298, 5.437], [2.048, 0.225, 4.176], [3.513, 5.554, 3.809], [6.175, 10.115, 8.328], [1.863, 5.386, 1.669], [0.912, 6.143, 4.309], [1.59, 8.399, 8.197], [7.203, 4.281, 5.972], [1.145, 9.176, 0.407], [7.887, 3.528, 8.438]], "Si": [[8.374, 4.202, 7.036], [5.139, 6.565, 8.831], [4.945, 0.841, 8.402]]}}, "structure_relaxed_by_dft": {"cubic_cell_side_angstrom": 10.291, "positions_angstrom": {"Al": [[6.518, 2.657, 2.16], [0.405, 8.072, 9.461], [1.916, 2.738, 9.181], [5.524, 0.757, 4.19], [9.056, 3.076, 9.664], [10.052, 7.417, 4.522], [3.165, 4.58, 7.271], [4.406, 6.256, 5.168], [3.364, 4.545, 1.275], [3.619, 3.722, 4.203], [7.843, 0.078, 5.765], [4.205, 1.875, 1.154], [0.629, 9.938, 5.004], [5.129, 7.433, 1.204], [0.135, 0.668, 0.483], [0.318, 5.275, 8.221], [9.867, 1.634, 6.388], [2.144, 6.368, 3.1], [3.302, 9.549, 3.188], [7.181, 7.986, 4.674], [9.332, 2.99, 2.281], [1.832, 7.424, 6.74], [8.409, 8.135, 0.843], [0.471, 8.603, 2.03]], "Mg": [[8.639, 0.186, 3.065], [2.814, 1.564, 5.822], [5.762, 2.898, 6.093], [6.583, 5.22, 1.143], [7.697, 7.363, 7.772], [1.982, 1.856, 2.961], [7.753, 4.996, 4.149], [0.068, 5.473, 0.969], [3.39, 9.484, 0.439], [5.793, 3.81, 9.105], [4.783, 8.883, 6.47], [1.949, 0.006, 8.038], [0.521, 4.299, 4.871], [8.012, 0.085, 8.85]], "O": [[0.433, 6.348, 9.54], [5.448, 1.317, 2.5], [8.955, 4.05, 0.843], [5.704, 7.312, 7.499], [4.466, 9.702, 4.587], [0.577, 8.295, 5.845], [9.457, 4.093, 3.576], [7.695, 8.654, 6.272], [4.266, 4.587, 5.89], [3.017, 0.597, 1.847], [7.191, 9.624, 4.007], [0.365, 3.713, 9.08], [5.843, 6.94, 4.623], [8.032, 1.881, 2.423], [3.407, 7.433, 6.043], [4.124, 5.308, 8.533], [4.364, 8.717, 1.992], [5.766, 3.043, 0.598], [3.571, 3.22, 2.46], [10.072, 8.973, 3.634], [1.341, 1.123, 9.487], [4.524, 7.737, 9.816], [8.463, 6.806, 4.408], [8.842, 8.401, 9.336], [6.612, 4.252, 2.844], [6.448, 5.735, 9.416], [9.432, 0.744, 4.876], [3.076, 3.258, 0.073], [3.788, 0.212, 7.354], [2.047, 8.108, 2.792], [8.654, 0.78, 7.229], [9.222, 9.69, 1.355], [1.639, 5.626, 7.094], [9.757, 7.213, 1.544], [1.085, 0.749, 6.487], [4.65, 5.735, 1.264], [9.717, 3.406, 6.432], [6.914, 7.374, 1.275], [9.036, 5.673, 7.424], [1.98, 3.1, 4.614], [4.284, 0.792, 9.904], [5.283, 2.372, 7.932], [4.419, 2.222, 4.817], [0.361, 1.848, 1.848], [2.526, 2.992, 7.554], [9.023, 1.376, 9.918], [6.635, 1.287, 5.465], [2.039, 0.226, 4.165], [3.51, 5.55, 3.806], [6.191, 10.121, 8.323], [1.854, 5.379, 1.678], [0.907, 6.138, 4.321], [1.589, 8.399, 8.203], [7.202, 4.284, 5.959], [1.138, 9.174, 0.421], [7.882, 3.531, 8.433]], "Si": [[8.37, 4.202, 7.03], [5.143, 6.577, 8.823], [4.951, 0.842, 8.397]]}}, "run_times": ["melt and quench on the learned potential PET-MAD-S 1.6 (with VASP's single points, to correct its pressure), 6 runs (97 to 102 atoms): 2,749 to 6,643 s each on 4 vCPUs (AMD EPYC, Intel Xeon).", "r²SCAN+rVV10 relaxation in VASP, 6 runs (97 to 102 atoms): 281 to 419 s each on 16 vCPUs (AMD EPYC).", "r²SCAN response to a field in VASP, 4 runs (97 to 102 atoms): 435 to 976 s each on 16 vCPUs (AMD EPYC, Intel Xeon).", "r²SCAN+rVV10 force constants in VASP, 4 runs (97 to 102 atoms): 394 to 580 s each on 16 vCPUs (AMD EPYC).", "r²SCAN+rVV10 elastic constants in VASP, 6 runs (97 to 102 atoms): 552 to 990 s each on 16 vCPUs (AMD EPYC, Intel Xeon).", "HSE06 levels in VASP, 4 runs (97 to 102 atoms): 69 to 147 s each on 16 vCPUs (AMD EPYC, Intel Xeon).", "r²SCAN optical spectrum in VASP, 4 runs (97 to 102 atoms): 422 to 724 s each on 16 vCPUs (AMD EPYC)."]}